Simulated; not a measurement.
{"material": "amorphous SiO₂/largely crystalline HfO₂ with an oxide layer of 75% Po and 25% Ta", "family": "dipole layers between amorphous silica and largely crystalline hafnia", "design": {"dopant": "Po", "codopant": "Ta", "share": 25}, "added_cations_1e14_per_cm2": {"Po": 5.44, "Ta": 1.81}, "method": "Learned potentials made this structure. NEP89 quenched the two films, and PET-MAD relaxed them, and then, with every mass set to 25 u, melted the middle of the stack at 5000 K, held it at 3200 K for 4.5 ps, cooled it to 1400 K in 9 ps and then to 100 K, and relaxed it. r²SCAN at 500 eV (PAW, Γ point, dipole correction) then relaxed it for up to 12 steps, towards 0.12 eV/Å. Atoms tagged 0 stayed where the potentials put them, and those tagged 2 moved as one body. The undoped stacks' and crystalline oxides' values were calculated beforehand in the DFT code, with the same PAW files. A threshold shift is the vacuum step of a blank, which is the same stack with a layer of HfO₂, less this stack's.", "check_against_measurements": "This method missed its check: for six elements, differences between mean shifts were 0.32 V off, where 0.25 was allowed and predicting no change gives 0.44. That supports a large change's direction, and not its size. The other quantities are unchecked. No measured shift was compared for Po.", "limits": "There is no silicon channel, gate metal or fixed charge, and the layer was put at the interface by hand. The potentials have no explicit long-range electrostatics. PET-MAD's energies favour large dipoles more than r²SCAN's do, so it probably exaggerates differences between layers. The slab's free faces can set its gap. The melt's height is fixed by an assumed volume for each oxide, which the added thickness mostly repeats.", "note": "This is one small glass. Its step scatters from glass to glass by 0.6 to 1.2 V, depending on the layer, so only the mean of many is a prediction. A state's shares are as the DFT code divides it among the atoms, and another division would give other shares.", "zero_of_the_shifts": "The blank only adds HfO₂ to HfO₂, which should shift nothing, yet its vacuum step lies 0.26 ± 0.05 V from that of the stack with no layer, for an unknown cause. So the zero of these shifts is unsure by about that much, and those from the blank were mostly more negative than the measured ones.", "threshold_shift_of_all_cells_V": {"mean": -0.857, "standard_error": 0.063, "cells": 126, "mean_from_the_stack_with_no_layer": -0.587}, "r2SCAN": {"vacuum_step_hafnia_less_silica_eV": -0.573, "slab_gap_eV": 3.322, "highest_filled_state_shares": {"Si": 0.0, "O": 0.95, "Hf": 0.04, "Ta": 0.0, "Po": 0.0}, "lowest_empty_state_shares": {"Si": 0.01, "O": 0.46, "Hf": 0.03, "Ta": 0.05, "Po": 0.45}, "threshold_shift_V": -0.278, "largest_force_left_eV_per_angstrom": 0.388, "dopants": {"Po": {"effective_coordination_number": 3.55, "oxygen_bond_angstrom": 2.064, "share_of_its_oxygens_on_Si": 0.21, "share_of_its_oxygens_on_Hf": 0.47}, "Ta": {"effective_coordination_number": 4.7, "oxygen_bond_angstrom": 1.91, "share_of_its_oxygens_on_Si": 0.0, "share_of_its_oxygens_on_Hf": 0.8}}, "Si_O_Si_bridges": 46, "oxygens_on_one_Si": 4, "O_O_bonds": 0}, "structure_from_the_learned_potentials": {"cell_angstrom": [10.5, 10.5, 30.0], "elements": "Si O Si O O O O O O Si O O O O Si Si O Si O Si O O O O Si O Si Si O O Si O O Si Si Si O O O Si O Si O O O Si Si Si Si O O O O O O O O O O O Si Si O O Si O O Si O O O O O O O Hf Hf O O Hf O O O Hf O O Hf O Hf O O Hf O Hf O O Hf Hf O O Hf O O Hf O O O O Hf Hf Hf O O O O O Hf O Hf O O O O O O O O Hf Hf O O O Hf Hf Hf O O O O O O Hf Hf O O O Ta Po O O O Po O Po O O O Po O O O Ta O O O O Po O Po", "tags": "0001010000110101000111100111100111110110010100100001100100011101111000111121211111212121212121111122121121212222111221222221121112212212122212221111111111111111111111111", "positions_angstrom": [[9.522, 5.212, 6.606], [1.116, 10.161, 7.817], [8.882, 2.516, 6.6], [1.522, 9.93, 11.702], [2.77, 6.05, 5.774], [8.323, 2.713, 12.848], [8.828, 3.955, 5.823], [6.67, 3.954, 9.172], [2.35, 8.626, 5.892], [1.227, 9.735, 6.227], [0.388, 7.886, 12.863], [9.238, 5.231, 12.783], [7.623, 1.512, 6.332], [4.584, 8.308, 10.228], [9.323, 7.994, 6.546], [3.36, 4.419, 9.346], [2.025, 3.406, 5.511], [4.542, 7.228, 9.057], [2.175, 1.933, 7.562], [2.739, 0.414, 11.257], [8.528, 1.128, 10.751], [0.766, 1.825, 9.742], [2.464, 1.937, 11.727], [5.944, 7.46, 8.238], [6.15, 8.318, 6.858], [4.097, 10.312, 11.854], [8.421, 5.648, 11.412], [10.041, 7.847, 9.694], [2.867, 0.353, 9.636], [8.635, 5.38, 7.974], [1.447, 2.0, 6.105], [7.29, 9.359, 10.802], [6.246, 2.253, 11.119], [7.096, 9.279, 12.446], [9.626, 3.67, 13.078], [1.343, 2.83, 10.914], [1.71, 0.561, 5.384], [4.278, 3.132, 9.684], [6.861, 5.704, 11.79], [3.375, 7.465, 6.342], [9.518, 6.581, 5.764], [7.53, 1.65, 11.935], [7.717, 8.217, 6.438], [4.207, 5.765, 9.726], [3.365, 7.484, 7.968], [2.111, 4.739, 6.488], [1.495, 8.287, 11.77], [8.258, 4.146, 8.949], [6.875, 0.624, 7.499], [3.033, 4.495, 7.783], [9.944, 7.774, 8.052], [6.562, 1.282, 16.016], [0.285, 3.232, 12.03], [5.924, 9.937, 6.951], [8.842, 2.826, 8.197], [9.753, 9.407, 10.03], [4.935, 7.755, 5.887], [0.576, 4.932, 6.986], [10.242, 9.147, 5.858], [1.045, 7.63, 10.333], [8.38, 10.225, 9.947], [5.812, 2.671, 9.612], [5.98, 1.523, 8.491], [9.01, 6.913, 10.545], [4.363, 8.71, 11.768], [8.833, 4.383, 10.422], [5.673, 8.505, 12.67], [1.67, 0.915, 8.714], [10.326, 1.927, 6.228], [8.086, 10.448, 8.344], [2.034, 4.159, 10.259], [3.026, 7.864, 12.202], [10.41, 1.328, 18.776], [6.758, 3.893, 18.815], [1.407, 4.722, 24.611], [3.161, 9.696, 16.153], [8.412, 6.168, 23.081], [1.347, 3.63, 20.415], [6.6, 6.385, 19.009], [10.347, 7.595, 20.442], [3.944, 0.48, 14.747], [6.494, 1.203, 18.847], [6.655, 2.332, 22.605], [10.036, 2.552, 20.471], [1.4, 2.279, 24.549], [8.426, 1.308, 20.967], [3.156, 3.575, 24.188], [8.342, 5.627, 16.996], [6.657, 3.582, 24.192], [3.248, 3.777, 18.804], [4.91, 9.973, 24.608], [3.158, 2.54, 20.438], [10.154, 7.574, 22.59], [3.132, 7.393, 20.473], [10.343, 6.247, 18.974], [1.903, 9.674, 17.757], [7.002, 10.162, 17.291], [4.917, 10.49, 19.362], [6.66, 10.302, 22.795], [8.413, 9.98, 24.606], [6.762, 2.509, 20.398], [3.16, 5.046, 22.796], [10.027, 9.288, 19.472], [6.505, 7.724, 20.402], [10.157, 10.301, 22.784], [4.887, 6.295, 20.89], [3.155, 2.325, 22.6], [5.114, 5.328, 17.025], [4.91, 0.916, 23.086], [10.16, 8.828, 24.174], [1.408, 0.913, 23.073], [10.149, 2.328, 22.594], [1.564, 4.507, 16.641], [5.586, 3.066, 13.709], [6.811, 9.225, 19.149], [8.408, 2.286, 24.557], [4.91, 6.164, 23.084], [1.222, 1.086, 20.949], [3.162, 8.827, 24.178], [6.67, 7.58, 22.599], [3.164, 7.573, 22.595], [3.162, 10.298, 22.787], [4.904, 4.725, 24.616], [8.433, 6.782, 20.774], [4.838, 10.173, 17.356], [1.41, 7.532, 24.543], [4.953, 3.59, 20.613], [1.432, 4.819, 18.716], [8.388, 5.238, 19.008], [8.42, 7.536, 24.556], [6.659, 5.052, 22.802], [4.99, 1.159, 21.013], [8.408, 0.92, 23.079], [1.409, 6.159, 23.077], [5.002, 4.956, 19.043], [4.903, 2.282, 24.562], [8.466, 3.875, 20.642], [4.915, 7.532, 24.554], [8.409, 4.73, 24.613], [10.159, 5.046, 22.792], [4.631, 8.778, 20.375], [6.665, 8.83, 24.184], [10.156, 3.576, 24.184], [1.411, 9.973, 24.599], [10.175, 3.492, 14.588], [5.4, 6.029, 14.395], [5.079, 1.892, 15.124], [10.218, 9.164, 14.331], [2.991, 6.309, 18.794], [1.631, 9.205, 14.982], [3.067, 0.886, 19.269], [1.837, 3.2, 15.125], [3.861, 2.859, 16.101], [3.752, 6.067, 15.796], [8.185, 8.51, 13.327], [9.979, 3.768, 18.571], [9.776, 7.593, 15.497], [5.01, 4.832, 12.814], [8.927, 0.134, 16.809], [3.173, 4.748, 13.926], [1.729, 8.851, 20.467], [1.135, 10.32, 19.326], [4.137, 8.054, 15.884], [0.966, 1.64, 16.283], [7.134, 8.425, 16.355], [7.049, 0.391, 12.86], [9.606, 2.058, 16.979], [1.432, 6.342, 21.012], [7.852, 6.791, 15.449]]}, "structure_after_r2SCAN": {"cell_angstrom": [10.5, 10.5, 30.0], "elements": "Si O Si O O O O O O Si O O O O Si Si O Si O Si O O O O Si O Si Si O O Si O O Si Si Si O O O Si O Si O O O Si Si Si Si O O O O O O O O O O O Si Si O O Si O O Si O O O O O O O Hf Hf O O Hf O O O Hf O O Hf O Hf O O Hf O Hf O O Hf Hf O O Hf O O Hf O O O O Hf Hf Hf O O O O O Hf O Hf O O O O O O O O Hf Hf O O O Hf Hf Hf O O O O O O Hf Hf O O O Ta Po O O O Po O Po O O O Po O O O Ta O O O O Po O Po", "tags": "0001010000110101000111100111100111110110010100100001100100011101111000111121211111212121212121111122121121212222111221222221121112212212122212221111111111111111111111111", "positions_angstrom": [[9.522, 5.212, 6.606], [1.116, 10.161, 7.817], [8.882, 2.516, 6.6], [1.585, 9.966, 11.686], [2.77, 6.05, 5.774], [8.347, 2.756, 12.806], [8.828, 3.955, 5.823], [6.67, 3.954, 9.172], [2.35, 8.626, 5.892], [1.227, 9.735, 6.227], [0.466, 7.931, 12.841], [9.287, 5.262, 12.753], [7.623, 1.512, 6.332], [4.623, 8.313, 10.216], [9.323, 7.994, 6.546], [3.362, 4.423, 9.34], [2.025, 3.406, 5.511], [4.542, 7.228, 9.057], [2.175, 1.933, 7.562], [2.797, 0.447, 11.228], [8.561, 1.15, 10.735], [0.774, 1.827, 9.742], [2.507, 1.967, 11.699], [5.944, 7.46, 8.238], [6.15, 8.318, 6.858], [4.169, 10.352, 11.784], [8.489, 5.688, 11.375], [10.11, 7.888, 9.681], [2.898, 0.381, 9.607], [8.635, 5.38, 7.974], [1.447, 2.0, 6.105], [7.326, 9.389, 10.787], [6.263, 2.256, 11.095], [7.152, 9.327, 12.432], [9.654, 3.698, 13.057], [1.361, 2.839, 10.901], [1.71, 0.561, 5.384], [4.283, 3.143, 9.681], [6.933, 5.79, 11.715], [3.375, 7.465, 6.342], [9.518, 6.581, 5.764], [7.556, 1.682, 11.908], [7.717, 8.217, 6.438], [4.208, 5.769, 9.73], [3.365, 7.484, 7.968], [2.111, 4.739, 6.488], [1.567, 8.322, 11.748], [8.258, 4.146, 8.949], [6.875, 0.624, 7.499], [3.033, 4.495, 7.783], [9.944, 7.774, 8.052], [6.811, 1.504, 15.81], [0.314, 3.235, 12.021], [5.924, 9.937, 6.951], [8.842, 2.826, 8.197], [9.802, 9.447, 10.014], [4.935, 7.755, 5.887], [0.576, 4.932, 6.986], [10.242, 9.147, 5.858], [1.125, 7.687, 10.295], [8.416, 10.246, 9.936], [5.813, 2.671, 9.602], [5.98, 1.523, 8.491], [9.104, 6.943, 10.531], [4.427, 8.751, 11.749], [8.869, 4.4, 10.402], [5.73, 8.551, 12.658], [1.67, 0.915, 8.714], [10.326, 1.927, 6.228], [8.086, 10.448, 8.344], [2.035, 4.175, 10.246], [3.097, 7.904, 12.193], [10.582, 1.489, 18.554], [6.964, 4.085, 18.602], [1.622, 4.922, 24.351], [3.378, 9.805, 15.958], [8.627, 6.367, 22.821], [1.55, 3.821, 20.218], [6.813, 6.595, 18.759], [10.548, 7.806, 20.189], [4.143, 0.596, 14.53], [6.734, 1.392, 18.586], [6.87, 2.532, 22.345], [10.24, 2.742, 20.232], [1.615, 2.479, 24.288], [8.639, 1.492, 20.704], [3.37, 3.775, 23.927], [8.539, 5.725, 16.781], [6.872, 3.782, 23.931], [3.44, 4.019, 18.602], [5.125, 10.173, 24.347], [3.364, 2.736, 20.195], [10.368, 7.774, 22.33], [3.344, 7.611, 20.208], [10.519, 6.466, 18.723], [2.166, 9.79, 17.567], [7.259, 10.344, 17.057], [5.133, 10.702, 19.092], [6.875, 10.501, 22.534], [8.628, 10.179, 24.345], [6.974, 2.693, 20.16], [3.375, 5.246, 22.535], [10.242, 9.471, 19.192], [6.71, 7.928, 20.15], [10.371, 10.501, 22.524], [5.089, 6.504, 20.626], [3.37, 2.524, 22.34], [5.341, 5.481, 16.811], [5.125, 1.116, 22.825], [10.375, 9.028, 23.913], [1.622, 1.113, 22.813], [10.363, 2.528, 22.334], [1.736, 4.744, 16.472], [5.674, 3.178, 13.575], [7.026, 9.433, 18.904], [8.623, 2.486, 24.297], [5.125, 6.364, 22.824], [1.456, 1.275, 20.686], [3.376, 9.027, 23.918], [6.885, 7.78, 22.339], [3.378, 7.773, 22.335], [3.377, 10.497, 22.527], [5.119, 4.925, 24.355], [8.637, 6.985, 20.518], [5.071, 10.407, 17.063], [1.624, 7.731, 24.283], [5.161, 3.785, 20.387], [1.618, 5.067, 18.589], [8.592, 5.435, 18.802], [8.634, 7.736, 24.296], [6.874, 5.252, 22.542], [5.204, 1.353, 20.74], [8.622, 1.12, 22.819], [1.624, 6.359, 22.817], [5.221, 5.151, 18.842], [5.118, 2.482, 24.301], [8.675, 4.069, 20.417], [5.13, 7.732, 24.294], [8.624, 4.93, 24.352], [10.373, 5.246, 22.531], [4.836, 8.981, 20.073], [6.88, 9.029, 23.923], [10.37, 3.776, 23.923], [1.626, 10.173, 24.338], [10.216, 3.518, 14.552], [5.524, 6.1, 14.215], [5.241, 2.001, 14.996], [10.367, 9.282, 14.272], [3.21, 6.559, 18.502], [1.794, 9.37, 14.821], [3.285, 1.106, 18.99], [1.991, 3.389, 15.015], [3.972, 2.998, 15.909], [3.931, 6.19, 15.656], [8.286, 8.612, 13.285], [10.203, 3.954, 18.361], [9.945, 7.746, 15.433], [5.063, 4.929, 12.67], [9.16, 0.303, 16.468], [3.246, 4.852, 13.709], [1.924, 9.056, 20.256], [1.356, 10.507, 19.093], [4.321, 8.143, 15.723], [1.16, 1.815, 16.143], [7.315, 8.566, 16.18], [7.069, 0.439, 12.842], [9.792, 2.238, 16.788], [1.652, 6.509, 20.701], [8.021, 6.938, 15.303]]}, "run_times": ["melt and quench of 2 cells with the learned potential PET-MAD, 64 runs (169 atoms): 2,143 to 4,948 s each on 4 vCPUs (AMD EPYC, Intel Xeon).", "r²SCAN relaxation, 128 runs (169 atoms): 543 to 2,041 s each on 16 vCPUs (AMD EPYC, Intel Xeon).", "HSE06 single point, 4 runs (169 atoms): 779 to 1,603 s each on 16 vCPUs (AMD EPYC)."]}